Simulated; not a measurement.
{"material": "Y₂Au on Ge(110)", "family": "metallic compounds on silicon and germanium", "design": {"semiconductor": "Ge", "face": "(110)", "contact": "Y2Au"}, "name": "Y₂Au on Ge(110)", "semiconductor": "Ge", "semiconductor_face": "(110)", "contact": "Y2Au", "contact_structure": "relaxed from COD 2018284", "contact_space_group": "Pnma", "spin": "none, so any magnetic order is left out", "terminating_element": null, "segregated_element": null, "method": "Periodic cells of alternating semiconductor and contact, each with two interfaces and its own orientation of the contact, which takes the strain. The learned potential PET-MAD chose each cell's endings and arrangement. Our DFT code then relaxed all but the semiconductor's middle in r²SCAN (PAW, 480 eV). A barrier joins r²SCAN's Fermi level to the bulk's HSE06 band edges through the electrostatic potential in that middle, with spin–orbit coupling in the valence edge. It and the interface energy are means of the cell's two interfaces. The interface energy is against the bulk semiconductor and the strained contact, whose strain energy is the learned potential's, at the chemical potentials given, which are in the middle of any range that is left free, and against the pure element for any added atoms. That with no reservoir has each cell at the potentials that favour it least, of those that the two crystals allow. A relaxation has settled once its forces are under 0.12 eV/Å and the next step promises under 0.03 eV, or once they are under 0.35 eV/Å and two steps have gained under 0.03 eV.", "check_against_measurements": {"summary": "This method failed its comparison with measurements on such contacts. Against published barriers of 12 compound contacts on Si and Ge, half of them sputtered nitrides and most with one reading, it was 0.30 eV off (root mean square). The difference between two contacts was 0.36 eV off, which is worse than the 0.26 eV of predicting none, and had the right sign in only 7 of 18 pairs that differ by 0.2 eV or more. Three of the nitrides, including the worst miss, had an amorphous layer at the interface, which the calculation lacks, but it fails without them too. SiGe and interface energies are unchecked. So these values are this method's, and aren't known to be a real contact's.", "properties": {}}, "known_limit": "In the comparison with measurements, six of the seven contacts on Ge whose electron barriers were calculated under 0.35 eV measure 0.49 to 0.60 eV. So a low calculated electron barrier on Ge, or a high one for holes, is probably not a real contact's.", "notes": ["every interface is clean and at 0 K; the search lets the outer 3 to 4 Å of each crystal mix, which for a reactive metal can take up most or all of the contact, as that may be only 11 Å thick", "the search is short and can miss the lowest arrangement, and the barriers have no image lowering or band bending", "the k-mesh is shifted to leave out the zone's centre, so states at a band's very edge aren't sampled; a negative barrier means that the Fermi level lies in the band, and its size is rough", "VASP supplied the band edges' small steps from the k-mesh to the true extrema, and the spin–orbit shift"], "caution": "Some of these results are doubtful; see the notes after them.", "electron_barrier_eV": 0.41, "hole_barrier_eV": 0.25, "hse06_band_gap_eV": 0.65, "interface_energy_J_per_m2": -0.92, "interface_energy_with_no_reservoir_J_per_m2": -0.54, "values_are": "means over the cells", "cells_without_a_result": 0, "barrier_standard_error_eV": 0.1, "barrier_standard_error_is": "from the 0.14 eV by which such a contact's cells usually scatter", "chemical_potentials_against_the_elements_eV": {"Ge": 0.0, "Y": -0.55, "Au": -1.1}, "cells": [{"contact_face": "(011)", "contact_strains_percent": [-2.7, -3.8], "area_angstrom2": 68.3, "formula": "Au10Ge74Y28", "electron_barrier_eV": 0.47, "hole_barrier_eV": 0.19, "interface_energy_J_per_m2": -1.11, "depth_of_the_deepest_atom_whose_bonding_differs_from_the_bulks_angstrom": 4.1, "k_mesh": [4, 4, 1], "largest_force_eV_per_angstrom": 0.07, "relaxation_settled": true, "thickest_mixed_layer_angstrom": 7.3, "contact_atoms": 38, "contact_atoms_over_3.6_angstrom_from_the_semiconductors": 7, "structure_from_the_learned_potential": {"lattice_angstrom": [[4.013, 5.676, 0.0], [-8.027, 5.676, 0.0], [0.923, -1.2, 38.853]], "species": ["Ge", "Au", "Au", "Y", "Y", "Au", "Ge", "Ge", "Y", "Y", "Ge", "Y", "Ge", "Y", "Ge", "Y", "Ge", "Ge", "Ge", "Y", "Y", "Ge", "Ge", "Ge", "Ge", "Ge", "Ge", "Ge", "Ge", "Ge", "Ge", "Ge", "Ge", "Ge", "Ge", "Ge", "Ge", "Ge", "Ge", "Ge", "Ge", "Ge", "Ge", "Ge", "Ge", "Ge", "Ge", "Ge", "Ge", "Ge", "Ge", "Ge", "Ge", "Ge", "Ge", "Ge", "Ge", "Ge", "Ge", "Ge", "Ge", "Ge", "Ge", "Ge", "Ge", "Ge", "Ge", "Ge", "Ge", "Ge", "Ge", "Ge", "Ge", "Ge", "Ge", "Y", "Ge", "Ge", "Ge", "Ge", "Y", "Y", "Ge", "Ge", "Ge", "Ge", "Y", "Y", "Ge", "Au", "Ge", "Ge", "Y", "Y", "Au", "Au", "Y", "Y", "Y", "Y", "Y", "Y", "Au", "Au", "Au", "Au", "Y", "Y", "Y", "Y", "Y", "Y"], "cartesian_positions_angstrom": [[-2.716, 6.935, -16.769], [-3.648, 4.447, -16.127], [0.293, 1.26, -16.473], [1.922, 5.787, -14.77], [-5.108, 7.499, -15.008], [-3.592, 10.229, -14.093], [0.572, 3.322, -13.942], [-5.107, 4.753, -13.885], [-1.458, 7.558, -14.111], [-2.275, 3.937, -13.387], [0.594, 7.198, -12.051], [0.025, 1.172, -12.191], [-3.666, 6.388, -12.549], [-4.952, 8.946, -11.879], [0.402, 4.637, -11.695], [-4.931, 3.958, -10.905], [-1.837, 2.914, -10.631], [-5.902, 6.915, -10.081], [-3.535, 10.74, -10.069], [-1.931, 5.916, -10.244], [1.83, 5.938, -9.407], [-1.922, 8.321, -8.214], [-6.137, 8.429, -8.099], [-2.164, 2.961, -8.033], [-4.07, 4.504, -8.16], [-0.153, 4.357, -8.095], [-3.977, 9.714, -7.898], [-2.007, 7.095, -6.02], [-6.02, 7.095, -6.02], [2.007, 7.095, -6.02], [-4.013, 5.676, -6.02], [-8.027, 5.676, -6.02], [0.0, 5.676, -6.02], [-4.013, 4.257, -4.013], [-4.013, 9.932, -4.013], [0.0, 4.257, -4.013], [-2.007, 8.514, -4.013], [-6.02, 8.514, -4.013], [-2.007, 2.838, -4.013], [-2.007, 7.095, -2.007], [-6.02, 7.095, -2.007], [2.007, 7.095, -2.007], [-4.013, 5.676, -2.007], [-8.027, 5.676, -2.007], [0.0, 5.676, -2.007], [-4.013, 4.257, 0.0], [-4.013, 9.932, 0.0], [0.0, 4.257, 0.0], [-2.007, 8.514, 0.0], [-6.02, 8.514, 0.0], [-2.007, 2.838, 0.0], [-2.007, 7.095, 2.007], [-6.02, 7.095, 2.007], [2.007, 7.095, 2.007], [-4.013, 5.676, 2.007], [-8.027, 5.676, 2.007], [0.0, 5.676, 2.007], [-4.013, 4.257, 4.013], [-4.013, 9.932, 4.013], [0.0, 4.257, 4.013], [-2.007, 8.514, 4.013], [-6.02, 8.514, 4.013], [-2.007, 2.838, 4.013], [-2.007, 7.095, 6.02], [-6.02, 7.095, 6.02], [2.007, 7.095, 6.02], [-4.013, 5.676, 6.02], [-8.027, 5.676, 6.02], [0.0, 5.676, 6.02], [0.231, 4.172, 7.953], [-4.109, 10.038, 8.036], [-5.906, 8.371, 8.123], [-2.153, 8.539, 8.091], [-4.149, 4.267, 8.167], [-1.736, 2.412, 8.299], [-1.862, 4.969, 9.689], [-0.571, 0.53, 9.653], [0.919, 5.929, 9.855], [-5.03, 6.095, 9.705], [-2.984, 7.45, 10.268], [1.362, 2.486, 11.096], [-0.383, 8.185, 11.372], [-3.672, 9.21, 11.778], [-1.609, 3.092, 11.912], [-0.09, 5.151, 12.117], [-5.779, 5.206, 12.011], [2.729, 5.856, 12.499], [-3.009, 5.942, 12.964], [-4.958, 8.68, 13.907], [-0.353, 6.61, 14.348], [-6.833, 6.433, 14.0], [-2.796, 3.122, 14.236], [0.148, 3.365, 14.441], [-5.564, 3.87, 14.636], [-3.216, 7.509, 15.531], [0.639, 4.788, 16.836], [-2.216, 5.133, 16.561], [-4.68, 10.825, 16.04], [0.506, 7.577, 17.118], [-5.666, 6.875, 16.728], [-2.821, 8.566, 18.291], [1.532, 3.516, 19.164], [-0.584, 2.251, 17.389], [-4.553, 4.561, 18.221], [-1.097, 6.511, 19.413], [-4.65, 9.309, 21.304], [-7.892, 5.97, 19.565], [-2.079, 3.729, 19.821], [-4.434, 6.425, 20.5], [1.086, 6.294, 21.473], [-1.692, 8.704, 21.928], [0.308, 2.85, 22.323]]}, "structure_relaxed_in_r2scan": {"lattice_angstrom": [[4.013, 5.676, 0.0], [-8.027, 5.676, 0.0], [1.071, -1.113, 38.823]], "species": ["Ge", "Au", "Au", "Y", "Y", "Au", "Ge", "Ge", "Y", "Y", "Ge", "Y", "Ge", "Y", "Ge", "Y", "Ge", "Ge", "Ge", "Y", "Y", "Ge", "Ge", "Ge", "Ge", "Ge", "Ge", "Ge", "Ge", "Ge", "Ge", "Ge", "Ge", "Ge", "Ge", "Ge", "Ge", "Ge", "Ge", "Ge", "Ge", "Ge", "Ge", "Ge", "Ge", "Ge", "Ge", "Ge", "Ge", "Ge", "Ge", "Ge", "Ge", "Ge", "Ge", "Ge", "Ge", "Ge", "Ge", "Ge", "Ge", "Ge", "Ge", "Ge", "Ge", "Ge", "Ge", "Ge", "Ge", "Ge", "Ge", "Ge", "Ge", "Ge", "Ge", "Y", "Ge", "Ge", "Ge", "Ge", "Y", "Y", "Ge", "Ge", "Ge", "Ge", "Y", "Y", "Ge", "Au", "Ge", "Ge", "Y", "Y", "Au", "Au", "Y", "Y", "Y", "Y", "Y", "Y", "Au", "Au", "Au", "Au", "Y", "Y", "Y", "Y", "Y", "Y"], "cartesian_positions_angstrom": [[-2.67, 6.776, -16.715], [-3.8, 4.322, -16.075], [0.319, 1.243, -16.492], [1.872, 5.765, -14.792], [-5.088, 7.43, -15.018], [-3.623, 10.179, -14.183], [0.58, 3.304, -13.968], [-5.133, 4.8, -13.746], [-1.464, 7.676, -14.136], [-2.213, 3.997, -13.269], [0.536, 7.174, -12.023], [0.031, 1.148, -12.262], [-3.628, 6.416, -12.471], [-4.9, 8.974, -11.91], [0.486, 4.633, -11.742], [-4.85, 3.94, -10.872], [-1.801, 2.833, -10.604], [-6.082, 7.067, -10.085], [-3.444, 10.716, -10.095], [-1.78, 5.911, -10.261], [1.916, 5.855, -9.407], [-1.915, 8.292, -8.204], [-6.136, 8.476, -8.055], [-2.152, 2.976, -8.036], [-4.075, 4.484, -8.137], [-0.143, 4.38, -8.087], [-3.941, 9.719, -7.905], [-2.007, 7.095, -6.02], [-6.02, 7.095, -6.02], [2.007, 7.095, -6.02], [-4.013, 5.676, -6.02], [-8.027, 5.676, -6.02], [0.0, 5.676, -6.02], [-4.013, 4.257, -4.013], [-4.013, 9.932, -4.013], [0.0, 4.257, -4.013], [-2.007, 8.514, -4.013], [-6.02, 8.514, -4.013], [-2.007, 2.838, -4.013], [-2.007, 7.095, -2.007], [-6.02, 7.095, -2.007], [2.007, 7.095, -2.007], [-4.013, 5.676, -2.007], [-8.027, 5.676, -2.007], [0.0, 5.676, -2.007], [-4.013, 4.257, 0.0], [-4.013, 9.932, 0.0], [0.0, 4.257, 0.0], [-2.007, 8.514, 0.0], [-6.02, 8.514, 0.0], [-2.007, 2.838, 0.0], [-2.007, 7.095, 2.007], [-6.02, 7.095, 2.007], [2.007, 7.095, 2.007], [-4.013, 5.676, 2.007], [-8.027, 5.676, 2.007], [0.0, 5.676, 2.007], [-4.013, 4.257, 4.013], [-4.013, 9.932, 4.013], [0.0, 4.257, 4.013], [-2.007, 8.514, 4.013], [-6.02, 8.514, 4.013], [-2.007, 2.838, 4.013], [-2.007, 7.095, 6.02], [-6.02, 7.095, 6.02], [2.007, 7.095, 6.02], [-4.013, 5.676, 6.02], [-8.027, 5.676, 6.02], [0.0, 5.676, 6.02], [0.226, 4.207, 7.949], [-4.174, 10.008, 7.996], [-5.971, 8.341, 8.141], [-2.198, 8.547, 8.061], [-4.105, 4.191, 8.095], [-1.774, 2.448, 8.289], [-1.862, 4.98, 9.708], [-0.602, 0.468, 9.631], [0.899, 5.981, 9.796], [-4.92, 5.874, 9.799], [-3.006, 7.458, 10.251], [1.38, 2.365, 11.06], [-0.4, 8.161, 11.451], [-3.812, 9.272, 11.584], [-1.613, 3.054, 11.938], [-0.12, 5.139, 12.079], [-5.858, 5.111, 12.095], [2.684, 5.863, 12.514], [-3.032, 5.876, 12.919], [-4.952, 8.563, 13.805], [-0.366, 6.579, 14.33], [-6.844, 6.415, 14.045], [-2.743, 3.065, 14.239], [0.179, 3.366, 14.394], [-5.405, 3.931, 14.848], [-3.166, 7.546, 15.462], [0.737, 4.668, 16.793], [-2.154, 5.143, 16.548], [-4.609, 10.804, 16.015], [0.571, 7.464, 17.094], [-5.612, 6.969, 16.716], [-2.74, 8.51, 18.282], [1.543, 3.51, 19.191], [-0.557, 2.194, 17.437], [-4.574, 4.552, 18.095], [-1.111, 6.428, 19.402], [-4.562, 9.318, 21.242], [-7.769, 5.936, 19.556], [-2.134, 3.723, 19.795], [-4.358, 6.427, 20.449], [1.184, 6.298, 21.382], [-1.637, 8.705, 21.841], [0.257, 2.91, 22.329]]}}, {"contact_face": "(001)", "contact_strains_percent": [-1.2, -2.7], "area_angstrom2": 68.3, "formula": "Au15Ge75Y34", "electron_barrier_eV": 0.35, "hole_barrier_eV": 0.31, "interface_energy_J_per_m2": -0.74, "rough_electron_barriers_at_the_semiconductors_upper_and_lower_faces_from_the_field_in_its_middle_eV": [0.49, 0.2], "k_mesh": [4, 4, 1], "largest_force_eV_per_angstrom": 0.111, "relaxation_settled": true, "thickest_mixed_layer_angstrom": 3.2, "contact_atoms": 49, "contact_atoms_over_3.6_angstrom_from_the_semiconductors": 22, "structure_from_the_learned_potential": {"lattice_angstrom": [[4.013, 5.676, 0.0], [-8.027, 5.676, 0.0], [0.975, -0.85, 42.96]], "species": ["Y", "Y", "Au", "Y", "Au", "Ge", "Au", "Ge", "Ge", "Y", "Y", "Y", "Y", "Y", "Y", "Ge", "Ge", "Ge", "Ge", "Ge", "Ge", "Ge", "Ge", "Ge", "Ge", "Ge", "Ge", "Ge", "Ge", "Ge", "Ge", "Ge", "Ge", "Ge", "Ge", "Ge", "Ge", "Ge", "Ge", "Ge", "Ge", "Ge", "Ge", "Ge", "Ge", "Ge", "Ge", "Ge", "Ge", "Ge", "Ge", "Ge", "Ge", "Ge", "Ge", "Ge", "Ge", "Ge", "Ge", "Ge", "Ge", "Ge", "Ge", "Ge", "Ge", "Ge", "Ge", "Ge", "Ge", "Ge", "Ge", "Ge", "Ge", "Ge", "Ge", "Ge", "Ge", "Ge", "Ge", "Ge", "Ge", "Y", "Y", "Ge", "Ge", "Y", "Y", "Ge", "Ge", "Ge", "Ge", "Y", "Au", "Y", "Au", "Y", "Au", "Y", "Au", "Y", "Y", "Y", "Au", "Au", "Y", "Y", "Y", "Y", "Au", "Au", "Y", "Y", "Y", "Y", "Au", "Au", "Y", "Y", "Y", "Y", "Au", "Au", "Y", "Y"], "cartesian_positions_angstrom": [[-3.89, 4.486, -15.514], [-0.179, 1.583, -15.387], [-0.619, 4.439, -14.994], [0.344, 6.989, -15.06], [-3.695, 10.143, -14.722], [-4.156, 7.17, -14.581], [1.868, 3.087, -13.958], [-1.726, 8.612, -13.817], [-2.094, 2.975, -13.465], [-6.013, 5.84, -12.717], [-2.112, 5.83, -12.669], [2.141, 5.755, -12.626], [-3.985, 8.656, -11.846], [-4.065, 2.908, -11.474], [0.038, 2.963, -11.603], [-0.014, 5.617, -10.306], [-4.04, 5.581, -10.255], [-7.958, 5.559, -10.273], [-5.958, 7.168, -10.041], [-2.102, 7.138, -10.002], [-1.96, 1.418, -9.993], [0.004, 4.33, -8.114], [-4.012, 4.284, -8.089], [-4.004, 9.988, -8.09], [2.011, 2.862, -8.021], [-1.989, 2.845, -8.013], [-2.013, 8.522, -7.999], [-2.007, 7.095, -6.02], [-6.02, 7.095, -6.02], [2.007, 7.095, -6.02], [-4.013, 5.676, -6.02], [-8.027, 5.676, -6.02], [0.0, 5.676, -6.02], [-4.013, 4.257, -4.013], [-4.013, 9.932, -4.013], [0.0, 4.257, -4.013], [-2.007, 8.514, -4.013], [-6.02, 8.514, -4.013], [-2.007, 2.838, -4.013], [-2.007, 7.095, -2.007], [-6.02, 7.095, -2.007], [2.007, 7.095, -2.007], [-4.013, 5.676, -2.007], [-8.027, 5.676, -2.007], [0.0, 5.676, -2.007], [-4.013, 4.257, 0.0], [-4.013, 9.932, 0.0], [0.0, 4.257, 0.0], [-2.007, 8.514, 0.0], [-6.02, 8.514, 0.0], [-2.007, 2.838, 0.0], [-2.007, 7.095, 2.007], [-6.02, 7.095, 2.007], [2.007, 7.095, 2.007], [-4.013, 5.676, 2.007], [-8.027, 5.676, 2.007], [0.0, 5.676, 2.007], [-4.013, 4.257, 4.013], [-4.013, 9.932, 4.013], [0.0, 4.257, 4.013], [-2.007, 8.514, 4.013], [-6.02, 8.514, 4.013], [-2.007, 2.838, 4.013], [-2.007, 7.095, 6.02], [-6.02, 7.095, 6.02], [2.007, 7.095, 6.02], [-4.013, 5.676, 6.02], [-8.027, 5.676, 6.02], [0.0, 5.676, 6.02], [-4.035, 9.88, 7.978], [-1.994, 2.902, 7.995], [-4.006, 4.309, 8.065], [-1.977, 8.493, 8.039], [1.973, 2.789, 8.088], [0.021, 4.327, 8.102], [3.889, 5.604, 9.967], [-1.918, 1.584, 10.056], [-6.036, 7.024, 10.194], [-1.964, 7.165, 10.152], [-3.961, 5.535, 10.222], [-0.017, 5.668, 10.262], [-2.298, 9.737, 11.495], [1.906, 4.099, 11.791], [-0.947, 3.098, 11.866], [0.874, 1.44, 12.639], [0.553, 7.696, 12.705], [-2.32, 5.617, 12.738], [-4.082, 8.025, 13.051], [-4.92, 4.832, 13.788], [1.123, 5.383, 14.42], [-1.913, 8.12, 14.332], [-3.813, 10.76, 14.568], [-5.934, 8.398, 14.785], [-0.662, 3.088, 14.953], [-3.325, 3.658, 15.489], [-4.111, 6.593, 16.006], [2.188, 6.768, 16.601], [-0.691, 6.614, 16.543], [-1.993, 9.808, 16.605], [2.512, 3.971, 17.278], [-7.155, 6.652, 18.091], [-2.847, 3.865, 18.299], [-4.111, 6.645, 19.016], [0.032, 3.865, 19.097], [-2.405, 8.938, 19.198], [1.594, 6.273, 19.454], [-5.617, 8.656, 20.707], [-1.633, 5.91, 20.743], [-3.931, 11.041, 20.793], [0.041, 8.296, 20.901], [-4.978, 5.368, 21.564], [-0.906, 2.604, 21.621], [-2.987, 8.196, 22.94], [1.082, 5.425, 22.881], [-5.933, 8.212, 23.607], [-1.97, 5.428, 23.634], [-7.608, 5.885, 23.741], [-3.605, 3.079, 23.789], [-4.406, 6.139, 25.441], [-0.302, 3.418, 25.159], [-2.088, 9.553, 25.357], [2.051, 6.748, 25.256], [-4.985, 9.416, 26.229], [-1.28, 6.877, 26.2]]}, "structure_relaxed_in_r2scan": {"lattice_angstrom": [[4.013, 5.676, 0.0], [-8.027, 5.676, 0.0], [1.005, -0.892, 42.911]], "species": ["Y", "Y", "Au", "Y", "Au", "Ge", "Au", "Ge", "Ge", "Y", "Y", "Y", "Y", "Y", "Y", "Ge", "Ge", "Ge", "Ge", "Ge", "Ge", "Ge", "Ge", "Ge", "Ge", "Ge", "Ge", "Ge", "Ge", "Ge", "Ge", "Ge", "Ge", "Ge", "Ge", "Ge", "Ge", "Ge", "Ge", "Ge", "Ge", "Ge", "Ge", "Ge", "Ge", "Ge", "Ge", "Ge", "Ge", "Ge", "Ge", "Ge", "Ge", "Ge", "Ge", "Ge", "Ge", "Ge", "Ge", "Ge", "Ge", "Ge", "Ge", "Ge", "Ge", "Ge", "Ge", "Ge", "Ge", "Ge", "Ge", "Ge", "Ge", "Ge", "Ge", "Ge", "Ge", "Ge", "Ge", "Ge", "Ge", "Y", "Y", "Ge", "Ge", "Y", "Y", "Ge", "Ge", "Ge", "Ge", "Y", "Au", "Y", "Au", "Y", "Au", "Y", "Au", "Y", "Y", "Y", "Au", "Au", "Y", "Y", "Y", "Y", "Au", "Au", "Y", "Y", "Y", "Y", "Au", "Au", "Y", "Y", "Y", "Y", "Au", "Au", "Y", "Y"], "cartesian_positions_angstrom": [[-3.906, 4.553, -15.452], [-0.176, 1.599, -15.33], [-0.634, 4.476, -14.929], [0.374, 7.033, -15.012], [-3.688, 10.152, -14.68], [-4.168, 7.283, -14.567], [1.841, 3.132, -13.939], [-1.717, 8.657, -13.751], [-2.048, 2.943, -13.372], [-6.021, 5.888, -12.693], [-2.111, 5.85, -12.656], [2.096, 5.747, -12.587], [-3.963, 8.681, -11.798], [-4.069, 2.928, -11.399], [0.053, 2.96, -11.455], [-0.034, 5.603, -10.252], [-4.047, 5.579, -10.186], [-7.957, 5.564, -10.269], [-5.93, 7.156, -10.008], [-2.1, 7.104, -9.98], [-1.988, 1.386, -9.959], [-0.004, 4.312, -8.09], [-4.018, 4.256, -8.06], [-4.002, 9.994, -8.089], [2.015, 2.88, -8.008], [-1.994, 2.84, -8.005], [-2.024, 8.521, -7.999], [-2.007, 7.095, -6.02], [-6.02, 7.095, -6.02], [2.007, 7.095, -6.02], [-4.013, 5.676, -6.02], [-8.027, 5.676, -6.02], [0.0, 5.676, -6.02], [-4.013, 4.257, -4.013], [-4.013, 9.932, -4.013], [0.0, 4.257, -4.013], [-2.007, 8.514, -4.013], [-6.02, 8.514, -4.013], [-2.007, 2.838, -4.013], [-2.007, 7.095, -2.007], [-6.02, 7.095, -2.007], [2.007, 7.095, -2.007], [-4.013, 5.676, -2.007], [-8.027, 5.676, -2.007], [0.0, 5.676, -2.007], [-4.013, 4.257, 0.0], [-4.013, 9.932, 0.0], [0.0, 4.257, 0.0], [-2.007, 8.514, 0.0], [-6.02, 8.514, 0.0], [-2.007, 2.838, 0.0], [-2.007, 7.095, 2.007], [-6.02, 7.095, 2.007], [2.007, 7.095, 2.007], [-4.013, 5.676, 2.007], [-8.027, 5.676, 2.007], [0.0, 5.676, 2.007], [-4.013, 4.257, 4.013], [-4.013, 9.932, 4.013], [0.0, 4.257, 4.013], [-2.007, 8.514, 4.013], [-6.02, 8.514, 4.013], [-2.007, 2.838, 4.013], [-2.007, 7.095, 6.02], [-6.02, 7.095, 6.02], [2.007, 7.095, 6.02], [-4.013, 5.676, 6.02], [-8.027, 5.676, 6.02], [0.0, 5.676, 6.02], [-4.061, 9.88, 7.967], [-2.01, 2.925, 7.988], [-4.028, 4.322, 8.058], [-2.002, 8.517, 8.028], [1.945, 2.796, 8.085], [0.011, 4.338, 8.101], [3.808, 5.582, 9.955], [-1.958, 1.602, 10.019], [-6.083, 6.996, 10.182], [-1.962, 7.204, 10.149], [-3.948, 5.574, 10.195], [-0.026, 5.713, 10.223], [-2.316, 9.826, 11.447], [1.802, 4.085, 11.794], [-1.009, 3.005, 11.888], [0.843, 1.387, 12.63], [0.457, 7.592, 12.662], [-2.367, 5.527, 12.714], [-4.089, 7.942, 12.928], [-4.932, 4.59, 13.824], [1.112, 5.367, 14.406], [-2.004, 8.011, 14.322], [-3.808, 10.656, 14.521], [-5.912, 8.337, 14.713], [-0.629, 3.039, 14.91], [-3.22, 3.716, 15.548], [-4.136, 6.52, 15.969], [2.227, 6.724, 16.58], [-0.68, 6.631, 16.505], [-1.97, 9.761, 16.552], [2.517, 3.922, 17.229], [-7.131, 6.63, 18.057], [-2.766, 3.862, 18.319], [-4.064, 6.655, 18.974], [0.102, 3.857, 19.163], [-2.378, 8.93, 19.167], [1.63, 6.263, 19.427], [-5.555, 8.656, 20.693], [-1.615, 5.941, 20.724], [-3.898, 11.036, 20.792], [0.085, 8.287, 20.886], [-4.964, 5.363, 21.528], [-0.898, 2.588, 21.636], [-2.972, 8.19, 22.964], [1.082, 5.425, 22.858], [-5.914, 8.198, 23.595], [-1.927, 5.421, 23.642], [-7.587, 5.877, 23.749], [-3.593, 3.106, 23.814], [-4.4, 6.165, 25.471], [-0.29, 3.386, 25.179], [-2.066, 9.575, 25.388], [2.032, 6.732, 25.208], [-4.993, 9.435, 26.228], [-1.2, 6.861, 26.183]]}}], "notes_on_the_results": {"notes": ["at electron barriers under 0.28 eV the Fermi level is inside r²SCAN's own conduction band, whose electrons may hold the barrier up", "in all of its cells the two crystals have mixed, so the interface isn't abrupt: the barrier there is that of the mixed layer found, and not of the contact's own crystal and face, and the interface energy includes the heat of that reaction, as far as this thin cell and short search let it go", "the search could add or remove atoms at the chemical potentials given, as if from a reservoir, and the interface energy includes what that gained; had the two crystals been their only source, with pure elements left over, the same cells would give −0.54 J/m², or less if those elements reacted in turn"]}, "run_times": ["structure search with the learned potential PET-MAD, 2 runs (112 to 124 atoms): 589 to 622 s each on 16 vCPUs (AMD EPYC).", "r²SCAN relaxation in our DFT code, 2 runs (112 to 124 atoms): 139 to 296 s each on 16 vCPUs (AMD EPYC).", "r²SCAN single point in our DFT code (112 atoms): 1,262 s on 16 vCPUs (Intel Xeon).", "r²SCAN single point in our DFT code (124 atoms): 393 s on 16 vCPUs (Intel Xeon)."]}